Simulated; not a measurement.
{"property": "adsorption energy beyond DFT", "adsorbate": "CH4", "adsorbate_name": "methane", "adsorbate_formula": "CH4", "surface": "bare anatase TiO₂(101)", "series": ["Adsorption of the hydrides of C, N, O and F on bare anatase TiO₂(101), changing the element", "Adsorption of the fluoromethanes on bare anatase TiO₂(101), changing the number of F", "Adsorption of CHx on bare anatase TiO₂(101), changing the number of H", "Adsorption of compounds of C on bare anatase TiO₂(101), changing the ligands", "Adsorption of the compounds MH4 on bare anatase TiO₂(101), changing the central atom M", "Adsorption of CH4 on bare oxides, changing the oxide", "Adsorption of CH4 on bare TiO₂ and SrTiO₃, changing the form and face"], "definition": "The energy of the slab with one adsorbate, less those of the relaxed clean slab and the free adsorbate, so that a negative one means binding. It has no zero-point, thermal or spin–orbit term.", "slab": "The slab was cut from the bulk crystal, with 4 corrugated layers, of which the lowest is held. Its back is bare and relaxed. Its cell has 96 O and 48 Ti, and one adsorbate on one side, which is 0.86 per nm².", "structures": "A value beyond DFT is from single points on r²SCAN+rVV10's lattice and structures, and not at its own minimum. The structure with the adsorbate is the lowest found in which it stays whole, from poses that learned potentials proposed. Its H is near enough to the surface's Ti for a long or partial bond.", "methods": {"RPA": "Exact exchange and the RPA's correlation on PBEsol's orbitals, with PAW, cutoffs of 570 eV for the orbitals and 200 eV for the response, and the DFT code's own corrections for that cutoff and for the mesh. It takes the whole slab, without spin, in a cell 26 Å high, with the Γ point, and the free adsorbate in a box. rSE adds renormalised single excitations.", "the functionals": "Plane-wave PAW DFT, with a dipole correction and Gaussian smearing of 0.01 eV, extrapolated to none. r²SCAN+rVV10 relaxed the slabs at a cutoff of 570 eV with the Γ point. rev-vdW-DF2, RPBE-D3, HSE06-D3 and ωB97M-V are self-consistent single points on those structures, at 510 eV (570 for ωB97M-V). D3 is the dftd3 library's, with zero damping for RPBE and Becke–Johnson damping for HSE06. The free adsorbate is in a box, at Γ. The DFT code's cutoffs are the middle of a smooth edge, and its single points have its search for lower electronic states. The slab's runs have no spin, and that with the adsorbate was tested for a magnetic state."}, "known_errors": {"beyond DFT": "Against 13 measured energies of small molecules on bare TiO₂, RPA+rSE erred by 0.23 eV (29%) on average, nearly all by binding too strongly, which missed our marks; RPA erred by 0.06 eV (8%) on average, which met our marks; r²SCAN+rVV10 erred by 0.14 eV (18%) in the same cases. rSE can overshoot in bonds to a metal with an empty d shell. In 76 adsorptions on covalent faces, mostly weak ones (with a median of 0.4 eV), correcting a cluster to CCSD(T) moved RPA+rSE by 0.03 eV (6%) on average, and the RPA alone lay 0.09 eV (17%) from the result. In tests of convergence alone, a finer mesh or a higher response cutoff moved the RPA by 0.01 eV (1%) on average.", "the functionals": "Against 25 measured energies of small molecules on bare MgO, TiO₂ and ZnO, r²SCAN+rVV10 passed our check. It missed them by 0.12 eV on average (20% of their mean), always binding too strongly, and changes between like cases by 0.08 eV (23%). The other methods' errors in the energies were 9% in rev-vdW-DF2, 17% in RPBE-D3, 24% in HSE06-D3 and 19% in ωB97M-V. In 76 adsorptions of molecules on silicon and, less often, its oxide and nitride, mostly weak ones, the mean differences from our values corrected to CCSD(T) were 8% (0.05 eV) for r²SCAN+rVV10, 10% for rev-vdW-DF2, 12% for ωB97M-V, 15% for RPBE-D3 and 17% for HSE06-D3. In 70 random cases, two searches that were at least as thorough as this one differed by over 0.05 eV in five (by up to 1.2 eV, or about 50%), and in a sixth only one of them found a minimum with the molecule whole. So a lower structure is missed in a few per cent or more. In 25 cases, 1.3 to 2 times the area moved the energy by 0.02 eV on average (1%), and 0.19 at most. In 27 cases on nine crystalline faces, a slab half as thick again moved it by 0.01 eV on average (1%) and 0.08 at most, but on rutile TiO₂(110) the thickness moved it by up to 0.3 eV (12%)."}, "adsorption_energy_eV": {"RPA+rSE": -0.27, "RPA": -0.16, "r²SCAN+rVV10": -0.25, "rev-vdW-DF2": -0.19, "RPBE-D3": -0.25, "HSE06-D3": -0.27, "ωB97M-V": -0.26}, "agreement": "All the methods agree on the sign.", "parts_of_RPA+rSE_eV": {"without_correlation": 0.22, "RPA_correlation": -0.38, "single_excitations": -0.11}, "structure": {"about": "In Å, from the slab's nearest atom, with z along the outward normal.", "cell_ang": [[11.325, 0.0, 0.0], [0.0, 10.247, 0.0], [0.0, 0.0, 30.0]], "adsorbate": ["C -0.11 -2.80 2.02", "H -1.12 -2.97 2.40", "H 0.00 -1.74 1.75", "H 0.06 -3.47 1.18", "H 0.63 -3.03 2.79"], "nearest_atoms_of_the_slab": ["O 0.00 0.00 0.00", "Ti 0.00 -1.62 -0.85", "O 0.00 -3.57 -1.44", "O 1.88 -5.13 -0.02", "O -1.88 -5.13 -0.02", "O 1.89 -2.12 -0.67", "O -1.90 -2.12 -0.67", "Ti 1.89 -3.96 -1.44", "Ti -1.89 -3.96 -1.43", "O 0.00 -7.24 -0.66"]}, "run_times": ["the RPA on PBEsol's orbitals, in the DFT code (149 atoms): 74 s on one H200.", "the RPA on PBEsol's orbitals, in the DFT code (144 atoms): 75 s on one H100.", "the RPA on PBEsol's orbitals, for the free adsorbate, in the DFT code (5 atoms): 16 s on one H200."]}